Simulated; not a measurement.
{"formula": "BaIr2B2", "space_group": "I4/mmm", "property": "core-level shift in X-ray photoemission", "of": {"line": "Ir 4f", "reference": "iridium, in space group 225"}, "method": {"name": "r²SCAN without spin–orbit coupling, with a core electron lifted to the Fermi level on one atom in a supercell of 45 atoms, and the valence electrons relaxed (ΔSCF). Our own script subtracts the reference crystal's result", "program": "VASP 6.6.1", "known_error": "In our tests on 43 lines of metals it missed the measured shifts by 0.3 eV on average, and Pd's and Pt's in intermetallics were about 0.6 too high."}, "notes": ["A positive shift is a higher binding energy than the reference's. The initial-state part is from the level's depth in the ground state, and the screening part is positive where the hole is screened less well than in the reference. Satellites, vibrations and surfaces are left out.", "The level's depth is from the crystal's own cell, and the screening part from two runs of the supercell with the same settings, with the hole and without. There the hole's atom is a species of its own, and the others may have softer PAW files.", "The reference was calculated at its measured structure."], "values": {"binding_energy_from_the_fermi_level_eV": 60.81, "binding_energy_shift_eV": 0.01, "initial_state_part_eV": -0.41, "screening_part_eV": 0.42, "counted_from": "the Fermi level", "reference_counted_from": "the Fermi level"}, "structure": {"cell": {"a": 3.936, "c": 11.465}, "sites": [["Ba", "2a", 0, 0, 0], ["Ir", "4d", 0, 0.5, 0.25], ["B", "4e", 0, 0, 0.3174]], "relaxed_in": "r²SCAN", "starting_structure": "a calculated one from the Materials Project"}, "ground_state": {"method": "r²SCAN", "program": "our DFT code", "energy_above_hull_meV_per_atom": 0, "magnetic_order": "none"}, "run_times": {"this_property": ["VASP, r²SCAN ground state with its core levels, 2 runs: 13 s (1 atom, 24×24×24 k-mesh) and 46 s (5 atoms, 972 k-points) on 16 vCPUs (AMD EPYC).", "VASP, r²SCAN ΔSCF core-level binding energy from a ground state and a core-hole run, 2 runs: 4.0 min (27 atoms, 4×4×4 k-mesh) and 6.5 min (45 atoms, 3×3×3 k-mesh) on 16 vCPUs.", "Together these used 3.1 vCPU-hours.", "Its runs, timed or not, include those on its reference."]}}